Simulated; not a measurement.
{"formula": "CsKFe4S6", "space_group": "Amm2", "property": "band gap", "method": {"name": "HSE06, without phonons or spin–orbit coupling", "program": "dft", "known_error": "In our tests on 44 magnetic insulators of 3d metals, HSE06 missed the measured gap, mostly an edge of absorption, by 0.7 eV on average, and was usually too wide."}, "notes": ["Whether the gap is direct is judged in the zone of the magnetic cell, which is twice as large as the crystal's primitive cell and folds its bands.", "HSE06 can open a false gap in a magnetic chalcogenide, pnictide or intermetallic compound of V, Cr, Fe, Co or Ni that is really a metal, or make a real gap far too wide: in one of our tests three times the measured one.", "The remaining notes are on the crystal's structure and ground state.", "r²SCAN can choose the wrong magnetic order, or give one to a crystal that really has none."], "values": {"band_gap_eV": 2.45, "gap_type": "indirect, but nearly direct", "least_direct_gap_eV": 2.48}, "structure": {"cell": {"a": 5.502, "b": 9.296, "c": 11.612}, "sites": [["Cs", "2a", 0, 0, 0], ["K", "2b", 0.5, 0, 0.3483], ["Fe", "8f", 0.2498, 0.1437, 0.6708], ["S", "2a", 0, 0, 0.5594], ["S", "2b", 0.5, 0, 0.7832], ["S", "4d", 0, 0.2222, 0.2749], ["S", "4e", 0.5, 0.2355, 0.0583]], "relaxed_in": "r²SCAN", "starting_structure": "a calculated one from the Materials Project"}, "ground_state": {"method": "r²SCAN", "program": "dft", "energy_above_hull_meV_per_atom": 5, "band_gap_eV": 1.39, "magnetic_order": "antiferromagnetic"}, "run_times": {"this_property": ["HSE06 single point with band energies (24 atoms, 12 k-points, bands at 9 k-points, spin-polarised): 2.9 min on 16 vCPUs (Intel Xeon)."]}}